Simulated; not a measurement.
{"formula": "K2TbYTe4", "space_group": "P2/m", "property": "orbital make-up of the electronic states", "method": {"name": "r²SCAN+rVV10, with Löwdin's projections of the states", "program": "our DFT code", "known_error": "In our tests on 61 crystals, our DFT code and VASP agreed within 0.05 eV on a centre and 1 point on a share nine times in ten, but another choice of orbitals often changes a share by 10 to 60% of itself, and typically moves a centre by 0.1 eV, or by 0.3 for an early metal's d and 0.7 for a metal's p."}, "notes": ["Our DFT code projects the states on free atoms' orbitals, made orthogonal by Löwdin's method, and our own script averages over energy, so counts and shares are approximate.", "A shell's centre is the mean energy of the middle 80% of its filled states, over all its element's atoms, and its marks are the means around their 10% and 90% points. Its count includes its share of the bonds, so a formally empty shell has one too.", "Energies are from the valence-band top, and states are counted down to −17 eV. A shell may have gaps between its marks, so its centre is a mean and needn't be a level. Weight in a distant band can pull a mark far out, and the centre too.", "The shares of the highest filled and the lowest empty state are means over any states that are degenerate with them. Those within 0.3 eV can differ, since a flatter band nearby can outweigh that state.", "The rest of the states lies in shells that aren't named, such as most elements' outer s, or in no orbital, as between the atoms. Most metals' empty p shells aren't projected on, so their neighbours' counts and shares take in part of that weight.", "The d shells of Tb and Y are wide enough to take in part of the neighbours' states, so their weight in the filled states can be too high.", "These states are calculated without spin–orbit coupling, which would split Te 5p.", "The remaining notes are on the crystal's structure and ground state.", "Tb is calculated as trivalent, with its 4f electrons held in the core, so their moment and levels are left out. Its PAW file is pslibrary's, regenerated with an added f projector that was set by agreement with VASP.", "The gap in r²SCAN+rVV10 is typically 20 to 30% too narrow, by our tests.", "With spin–orbit coupling a gap in r²SCAN+rVV10 is usually too narrow, so it needn't be nearer the real one than the gap without.", "The ground state's values with spin–orbit coupling are our DFT code's without it, plus the changes that VASP finds in r²SCAN, since our DFT code can't add it with our PAW files that hold 4f electrons in the core."], "caution": "The crystal's structure or ground state is in some doubt; see the notes after the results.", "values": {"filled_shells": {"K 3p": {"electrons_per_atom": 6.0, "centre_eV": -13.79, "lower_mark_eV": -13.9, "upper_mark_eV": -13.8}, "Tb 5d": {"electrons_per_atom": 1.8, "centre_eV": null, "lower_mark_eV": null, "upper_mark_eV": -1.2}, "Y 4d": {"electrons_per_atom": 1.8, "centre_eV": null, "lower_mark_eV": null, "upper_mark_eV": -1.2}, "Te 5s": {"electrons_per_atom": 1.7, "centre_eV": -10.14, "lower_mark_eV": -10.5, "upper_mark_eV": -9.8}, "Te 5p": {"electrons_per_atom": 4.8, "centre_eV": -1.72, "lower_mark_eV": -2.9, "upper_mark_eV": -0.7}}, "shares_within_0.3_eV_of_the_valence_band_top_percent": {"Te 5p": 95, "Tb 5d": 2, "Y 4d": 2, "the rest": 2}, "shares_within_0.3_eV_of_the_conduction_band_bottom_percent": {"Y 4d": 39, "Tb 5d": 39, "Te 5p": 8, "the rest": 14}, "shares_of_the_highest_filled_state_percent": {"Te 5p": 99, "the rest": 1}, "shares_of_the_lowest_empty_state_percent": {"Y 4d": 40, "Tb 5d": 39, "Te 5p": 6, "the rest": 15}}, "structure": {"cell": {"a": 7.736, "b": 4.467, "c": 8.502, "beta": 107.66}, "sites": [["K", "1a", 0, 0, 0], ["K", "1e", 0.5, 0.5, 0], ["Tb", "1f", 0, 0.5, 0.5], ["Y", "1g", 0.5, 0, 0.5], ["Te", "2m", 0.2378, 0, 0.7123], ["Te", "2n", 0.263, 0.5, 0.288]], "relaxed_in": "r²SCAN+rVV10", "starting_structure": "a calculated one from the Alexandria database"}, "ground_state": {"method": "r²SCAN+rVV10", "program": "our DFT code", "energy_above_hull_meV_per_atom": 0, "magnetic_order_without_4f_moments": "none"}, "notes_on_the_results": {"notes": ["Part of Tb 5d lies far down, among the s bands, which pull its lower mark down to −8.7 eV, and can pull its centre too, which comes out at −2.46 eV, so neither is given as a value.", "Part of Y 4d lies far down, among the s bands, which pull its lower mark down to −8.6 eV, and can pull its centre too, which comes out at −2.40 eV, so neither is given as a value.", "The highest energy at which K 3p holds most of the states is −13.69 eV, and the next band begins 2.80 eV above that.", "The remaining notes are on the crystal's structure and ground state.", "The ground state's band edges weren't searched for again with spin–orbit coupling, so its gap with that may be too wide."]}, "run_times": {"this_property": ["Our DFT code, r²SCAN+rVV10 single point with density of states (8 atoms, 72 k-points, 728-point k-mesh for the density of states): 14 s on 16 vCPUs (AMD EPYC)."]}}